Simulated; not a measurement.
{"formula": "CaTiF6", "space_group": "C2/m", "property": "band gap", "method": {"name": "HSE06, without phonons or spin–orbit coupling, but for the values that name the coupling", "program": "dft", "known_error": "We have no test on such crystals, and in our tests on other compounds of early transition metals HSE06 was usually wider than the measured gap, mostly an edge of absorption, by 0.4 to 1.0 eV."}, "notes": ["Coordinates of k are in the reciprocal axes of the conventional cell."], "values": {"band_gap_eV": 7.08, "gap_type": "direct", "valence_top_at": "zone-boundary point k = (1, 0, 0)", "conduction_bottom_at": "zone-boundary point k = (1, 0, 0)", "least_direct_gap_eV": 7.08, "band_gap_with_spin_orbit_eV": 7.07}, "structure": {"cell": {"a": 9.94, "b": 5.829, "c": 5.74, "beta": 125.23}, "sites": [["Ca", "2a", 0, 0, 0], ["Ti", "2d", 0, 0.5, 0.5], ["F", "4i", 0.2739, 0, 0.3363], ["F", "8j", 0.0311, 0.2731, 0.7572]], "relaxed_in": "r²SCAN", "starting_structure": "a calculated one from the Alexandria database"}, "ground_state": {"method": "r²SCAN", "program": "dft", "energy_above_hull_meV_per_atom": 0, "band_gap_eV": 5.4, "magnetic_order": "none"}, "notes_on_the_results": {"notes": ["The gap with spin–orbit coupling is HSE06's, less the 0.01 eV that the coupling takes from the gap in r²SCAN on this structure."]}, "run_times": {"this_property": ["HSE06 single point with band energies (8 atoms, 48 k-points, bands at 6 k-points): 9 s on 16 vCPUs (AMD EPYC).", "r²SCAN+SOC single point with band energies (8 atoms, 4×4×4 k-mesh, with a search for the band edges over many further k-points): 9 s on 16 vCPUs (AMD EPYC).", "Together these used 4.8 vCPU-minutes.", "Of these, the runs added for a study of the band edges with spin–orbit coupling (methods run: r²SCAN+SOC) used 2.4 vCPU-minutes.", "A calculation may also rest on runs that weren't added for it."]}}